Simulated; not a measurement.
{"formula": "BH3Se", "space_group": "Pmc2_1", "property": "spin–orbit splittings at the band edges", "method": {"name": "r²SCAN with spin–orbit coupling", "program": "dft", "known_error": "In our tests on 11 semiconductors with no atom heavier than tellurium, r²SCAN's split-off energies were typically 5% under the measured ones (in Carrier and Wei, arXiv:cond-mat/0403409), while its gaps are usually too narrow, and its spin splittings have had only one test against measurement (Sakano et al., arXiv:1205.3005)."}, "notes": ["The bands, and so the gap, were made self-consistent with spin–orbit coupling, with no atom moved.", "Coordinates of k are in the reciprocal axes of the conventional cell.", "The remaining notes are on the crystal's structure and ground state.", "The gap in r²SCAN+rVV10 is typically 20 to 30% too narrow, by our tests."], "values": {"r²SCAN_gap_without_the_coupling_eV": 4.76, "r²SCAN_gap_with_the_coupling_eV": 4.72, "valence_top_at": "near k = (0.04, 0.17, 0.44)", "conduction_bottom_at": "zone-boundary point k = (0, 0, 0.5)", "valence_spin_splitting_meV": 48, "conduction_spin_splitting_meV": 0}, "structure": {"cell": {"a": 3.262, "b": 6.983, "c": 5.451}, "sites": [["B", "2a", 0, 0.2073, 0], ["H", "2a", 0, 0.0363, 0.0068], ["H", "2a", 0, 0.2926, 0.1905], ["H", "2b", 0.5, 0.4895, 0.8397], ["Se", "2b", 0.5, 0.2829, 0.7834]], "relaxed_in": "r²SCAN+rVV10", "starting_structure": "a calculated one from the Open Quantum Materials Database"}, "ground_state": {"method": "r²SCAN+rVV10", "program": "dft", "energy_above_hull_meV_per_atom": 9, "magnetic_order": "none"}, "notes_on_the_results": {"notes": ["Without the coupling, neither edge is a threefold level that lies clear of the other bands, so no split-off energy is given.", "Spins at the valence edge: the band's two branches lie 48 meV apart. The edge lies 0.185 Å⁻¹ from the zone-boundary point k = (0, 0, 0.5), where time reversal makes them meet, and 32 meV higher than the band there. At that point the level is fourfold, or nearly, so no one linear coefficient describes it. In the directions that were tried, a step of 0.004 Å⁻¹ parts the two levels nearest the gap as an α of up to 0.26 eV Å would, which doesn't count.", "Spins at the conduction edge: the band's two branches lie within 1 meV of each other. At the zone-boundary point k = (0, 0, 0.5) the level is fourfold, or nearly, so no one linear coefficient describes it.", "The remaining notes are on the crystal's structure and ground state.", "The crystal's relaxation began in space group P2_1 with 10 atoms in the primitive cell, and ended within 0.03 Å of the higher symmetry of space group Pmc2_1.", "The crystal lies 9 meV per atom above another structure of this formula, one from Alexandria in space group Pmc2_1 too but with its atoms arranged differently."]}, "run_times": {"this_property": ["r²SCAN single point, 2 runs (10 atoms): 6 s (72 k-points) and 10 s (288 k-points) on 4 vCPUs (Intel Xeon).", "r²SCAN single point with band energies, 6 runs (10 atoms, 72 k-points): from 6 s (bands at 15 k-points) to 13 s (bands at 152 k-points) on 4 vCPUs (Intel Xeon), summing to 50 s.", "r²SCAN+SOC single point with band energies (10 atoms, 72 k-points, with a search for the band edges over many further k-points): 11 s on 16 vCPUs (Intel Xeon).", "Together these used 7.3 vCPU-minutes."]}}